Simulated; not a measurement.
{"formula": "Mg2MnVN4", "space_group": "Pmn2_1", "property": "lattice thermal conductivity", "of": {"temperature_K": 300}, "method": {"name": "harmonic phonons by finite displacements in r²SCAN", "program": "Our DFT code for the forces and phonopy 4.13 for the interpolation, with our own scripts for the force constants and sums", "known_error": "In our tests of r²SCAN, 11 of 136 crystals with a measured structure had an imaginary mode, and in 7 crystals whose lowest mode was at 20i to 73i cm⁻¹, VASP's lay within 9 cm⁻¹ of it."}, "notes": ["The electrons are smeared by 0.15 eV, which weakens any anomaly that comes from the Fermi surface.", "The k-points can move a metal's low modes far: in our tests a denser mesh raised one by half in one metal, and made a large imaginary one real in another.", "Wavevectors q are in the reciprocal axes of the conventional cell.", "The remaining notes are on the crystal's structure and ground state.", "r²SCAN can give a metal moments that are too large, or that the real one lacks, and can choose the wrong order."], "caution": "Some of these results are doubtful; see the notes after them.", "values": {"conductivity_W_per_m_K": null}, "structure": {"cell": {"a": 6.622, "b": 5.721, "c": 4.964}, "sites": [["Mg", "4b", 0.2498, 0.1718, 0], ["Mn", "2a", 0, 0.6681, 0.006], ["V", "2a", 0, 0.3384, 0.5152], ["N", "2a", 0, 0.3523, 0.8737], ["N", "2a", 0, 0.6398, 0.3911], ["N", "4b", 0.2353, 0.1875, 0.427]], "relaxed_in": "r²SCAN", "starting_structure": "a calculated one from the Alexandria database"}, "ground_state": {"method": "r²SCAN", "program": "our DFT code", "energy_above_hull_meV_per_atom": 93, "magnetic_order": "antiferromagnetic", "kind_of_order_is_decided_in_this_method": false}, "notes_on_the_results": {"notes": ["No conductivity was calculated, since the Boltzmann equation needs every phonon to be real.", "The imaginary modes weren't calculated again with more k-points, although too few can make one where the bands are steep.", "There are imaginary modes at 3 of the 8 wavevectors that were calculated. The lowest calculated mode is 198i cm⁻¹ at q = (1/2, 1/2, 1/2). It has 91% of its kinetic energy on N. N moves furthest. So in r²SCAN the crystal would distort at 0 K, but that functional can invent such a mode in a magnetic metal. In our test it gave a stable ferromagnet (hcp Co) a mode of about 250i cm⁻¹ in two codes, where PBEsol has a real one at 266 cm⁻¹.", "The remaining notes are on the crystal's structure and ground state.", "The magnetic order is undecided, since the lowest states are too close to rank with confidence.", "Without a U, r²SCAN may turn an insulating nitride with moments into a metal: in our tests HSE06 opened a gap of over 0.3 eV in 12 of 40 such metals."]}, "run_times": {"this_property": ["Our DFT code, r²SCAN single point, 119 runs (spin-polarised): from 30 s (32 atoms, 128 k-points) to 3.5 min (64 atoms, 64 k-points) on 16 vCPUs, summing to 3.5 h.", "phonopy, phonon spectrum and thermal properties from given force constants (16 atoms): 2 s on 4 vCPUs (AMD EPYC).", "phonopy, phonon density of states from given force constants (16 atoms): 2 s on 4 vCPUs (AMD EPYC).", "Together these used 56 vCPU-hours."]}}